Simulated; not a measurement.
{"formula": "NaLiAg2Cl4", "space_group": "Pmn2_1", "property": "band gap", "method": {"name": "HSE06, without phonons or spin–orbit coupling, but for the values that name the coupling", "program": "dft", "known_error": "In our tests on 80 compounds of Cu or Ag, HSE06 missed the measured gap by 0.35 eV on average, and was usually too narrow."}, "notes": ["Whether the gap is direct is left open, since the calculated cell is nearly 2 copies of a smaller one, whose bands it folds together."], "caution": "The crystal's structure or ground state is in some doubt; see the notes after the results.", "structure": {"cell": {"a": 10.818, "b": 5.473, "c": 5.473}, "sites": [["Na", "2a", 0, 0.2509, 0], ["Li", "2a", 0, 0.7567, 0.4945], ["Ag", "4b", 0.25, 0.2499, 0.5005], ["Cl", "2a", 0, 0.2475, 0.5003], ["Cl", "2a", 0, 0.7506, 0.003], ["Cl", "4b", 0.2346, 0.7496, 0.5009]], "relaxed_in": "r²SCAN+rVV10", "starting_structure": "a calculated one from the Alexandria database"}, "values": {"band_gap_eV": 2.82, "gap_type": null, "least_direct_gap_eV": null, "band_gap_with_spin_orbit_eV": 2.8}, "ground_state": {"method": "r²SCAN+rVV10", "program": "dft", "energy_above_hull_meV_per_atom": 20, "band_gap_eV": 1.87, "magnetic_order": "none"}, "notes_on_the_results": {"notes": ["The gap with spin–orbit coupling is HSE06's, less the 0.02 eV that the coupling takes from the gap in r²SCAN on this structure.", "The remaining notes are on the crystal's structure and ground state.", "The crystal's relaxation moved far from the starting structure.", "The crystal's structure is within 0.1 Å of space group I4/mmm."]}, "run_times": {"this_property": ["HSE06 single point with band energies (16 atoms, 54 k-points, bands at 3 k-points): 65 s on 16 vCPUs (Intel Xeon).", "r²SCAN single point, 2 runs (16 atoms): 16 s (36 k-points) and 30 s (144 k-points) on 4 vCPUs (Intel Xeon).", "r²SCAN single point with band energies (16 atoms, 36 k-points, bands at 72 k-points): 10 s on 16 vCPUs (AMD EPYC).", "r²SCAN single point with band energies (16 atoms, 36 k-points, bands at 15 k-points): 22 s on 4 vCPUs (Intel Xeon).", "r²SCAN+SOC single point with band energies (16 atoms, 36 k-points, with a search for the band edges over many further k-points): 41 s on 16 vCPUs (AMD EPYC).", "Together these used 35 vCPU-minutes.", "Of these, the runs added for a study of the band edges with spin–orbit coupling (methods run: r²SCAN, r²SCAN+SOC) used 18 vCPU-minutes.", "A calculation may also rest on runs that weren't added for it."]}}